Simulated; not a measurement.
{"material": "HfNiGe", "space_group": "Pnma (62)", "method": "Plane-wave PAW DFT in our DFT code, on a perfect, fully ordered crystal, which may really be disordered, or stable only at another pressure or temperature. The main method, r²SCAN, relaxed it at 0 K within its space group, and searched its primitive cell for a lower electronic or magnetic state. Its Fermi surface is in r²SCAN, PBEsol, LAK (the meta-GGA of Lebeda, Aschebrock and Kümmel), HSE06 and r²SCAN with spin–orbit coupling, all from that structure and any moments, with no further search. Spin–orbit coupling is left out unless it's named. The interpolated bands were cut into sheets at a row of energies, for a thermal mean at 295 K, and Chambers's formula was summed over the electrons' semiclassical orbits on them, without magnetic breakdown. Except in any section on phonons, the scattering isn't calculated. Every state is assumed to have either the same mean free path λ or the same relaxation time, whose size then cancels from the weak-field Hall coefficient.", "definitions": "The Hall tensor R is that of E = (R B) × J, and is negative for electrons. Its mean is a third of its trace. The Hall density is 1/|eR|, from that mean, and counts the carriers only for a single round pocket. ρλ is the resistivity times an equal path, and its mean is that of the mean conductivity. The Hall mobility is the size of the mean R over the mean resistivity, so in an anisotropic metal it mixes directions. It's left out where the anisotropy is extreme, or puts it above the mobility for every choice of axes. The ballistic conductance is per area of the named plane. x lies along a, y in the plane of a and b, and z at right angles to both.", "tests": "Our tests, as shares of a Hall tensor's largest component (or of 0.5e-10 m³/C, if that is more), for assumed scattering: in the main method, finer meshes and sheets moved about 4,000 metals' tensors at 0 K by a median 0.3%, about one in 100 by over 10%, and the worst by 56%. Our own sum over the triangles stands in for the orbits where the usual sheets failed, where ρλ differs over tenfold between directions, or where the tensors at 0 and 295 K lie very far apart. In PBEsol, VASP with BoltzTraP2 repeated 131 cells of up to 8 atoms within a median 2.5% for equal paths and 5% for equal times, though a tenth were over about 20% off, and the worst 73%. The finer settings moved the mean transverse magnetoresistance at 100 T nm by a median 0.3% of itself and up to 20%, where it's over 0.001%. HSE06's k-mesh is twice as coarse as the others', and neither it nor the phonons' meshes were tested.", "lab_check": "Our Hall coefficients missed their lab check, which was fixed beforehand for equal paths. In 15 nonmagnetic compounds at room temperature, two of them silicides and none an aluminide, the main method's differed from the measured ones by a median 59%, with one sign wrong, and 5 of 14 elements' signs were wrong too. For equal times the compounds' differed by 57%, with no sign wrong. With the phonons' own scattering they differed by 39%, with no sign wrong, in the 14 that gave a value. Most of the measurements are of films or were read off figures, and three doubtful ones were left out. Other studies of three of our worst misses, which we looked for only afterwards, differ from those used by up to tenfold and lie nearer to ours, so these figures may overstate our errors up to twofold.", "series": ["Crystals in Pnma with 4 Ge, 4 Ni and 4 X in the primitive cell: Hall coefficients", "Crystals in Pnma with 4 Ge, 4 Hf and 4 X in the primitive cell: Hall coefficients", "Crystals in Pnma with 4 Hf, 4 Ni and 4 X in the primitive cell: Hall coefficients"], "doubts": ["Some of these results are doubtful; see the notes after them."], "with_the_phonons'_scattering": "Its phonons weren't calculated, so its stability is unchecked too.", "Hall_coefficient_at_295_K_for_assumed_scattering_1e-10_m3_C": {"r²SCAN": {"equal_mean_free_paths": {"field along a": -157.0, "field along b": 3.21, "field along c": 102.0, "mean": -17.4}, "equal_relaxation_times": {"field along a": -158.0, "field along b": 31.6, "field along c": 111.0, "mean": -5.0}}, "PBEsol": {"equal_mean_free_paths": {"field along a": -124.0, "field along b": -14.4, "field along c": 80.8, "mean": -19.1}, "equal_relaxation_times": {"field along a": -124.0, "field along b": 20.8, "field along c": 97.2, "mean": -1.88}}, "LAK": {"equal_mean_free_paths": {"field along a": -182.0, "field along b": 17.7, "field along c": 110.0, "mean": -18.1}, "equal_relaxation_times": {"field along a": -175.0, "field along b": 39.6, "field along c": 108.0, "mean": -9.23}}, "HSE06": {"equal_mean_free_paths": {"field along a": -290.0, "field along b": 68.1, "field along c": 138.0, "mean": -27.9}, "equal_relaxation_times": {"field along a": -258.0, "field along b": 61.3, "field along c": 127.0, "mean": -23.3}}, "r²SCAN with spin–orbit coupling": {"equal_mean_free_paths": {"field along a": -155.0, "field along b": 3.8, "field along c": 98.2, "mean": -17.8}, "equal_relaxation_times": {"field along a": -141.0, "field along b": 34.9, "field along c": 118.0, "mean": 4.16}}}, "its_mean_for_equal_paths": {"sign": "All 5 methods with a value have it negative, though they share that assumption.", "range_across_methods_1e-10_m3_C": 10.5, "as_percent_of_their_mean_size": 52.0, "equal_times_give_the_opposite_sign_in": ["r²SCAN with spin–orbit coupling"]}, "from_that_mean": {"r²SCAN": {"sign": "as of electrons", "Hall_density_1e22_per_cm3": 0.36, "Hall_density_per_atom": 0.0544, "Hall_mobility_for_each_nm_of_path_cm2_V_s": 1.49}, "PBEsol": {"sign": "as of electrons", "Hall_density_1e22_per_cm3": 0.327, "Hall_density_per_atom": 0.0494, "Hall_mobility_for_each_nm_of_path_cm2_V_s": 1.88}}, "by_band_in_r²SCAN_for_equal_paths": {"about": "The bands near the Fermi level, upwards in energy, but for those with next to no part. Two that a screw axis sticks together on a face of the zone count as one.", "bands": [{"percent_of_the_conductivity": 41.9, "part_of_the_mean_Hall_coefficient_1e-10_m3_C": 67.9}, {"percent_of_the_conductivity": 58.1, "part_of_the_mean_Hall_coefficient_1e-10_m3_C": -85.2}]}, "magnetoresistance": {"about": "The rise of the resistivity in a field, in % and to no finer than 0.001, for equal paths. It depends only on the field times the path. A mean is over fields and currents along x, y and z. These values have no lab check.", "transverse_mean": {"r²SCAN": {"100 T nm": 3.7, "1000 T nm": 120.0}, "PBEsol": {"100 T nm": 4.1, "1000 T nm": 110.0}, "LAK": {"100 T nm": 3.9, "1000 T nm": 130.0}, "HSE06": {"100 T nm": 4.1, "1000 T nm": 170.0}, "r²SCAN with spin–orbit coupling": {"100 T nm": 6.0, "1000 T nm": 140.0}}, "longitudinal_mean": {"r²SCAN": {"100 T nm": 0.83, "1000 T nm": 12.0}, "PBEsol": {"100 T nm": 0.98, "1000 T nm": 13.0}, "LAK": {"100 T nm": 0.96, "1000 T nm": 12.0}, "HSE06": {"100 T nm": 0.84, "1000 T nm": 11.0}, "r²SCAN with spin–orbit coupling": {"100 T nm": 0.81, "1000 T nm": 8.9}}, "in_r²SCAN_at_100_T_nm": {"field along x": {"current along x": 1.3, "current along y": 5.2, "current along z": 6.9}, "field along y": {"current along x": 1.4, "current along y": 0.33, "current along z": 0.83}, "field along z": {"current along x": 4.1, "current along y": 3.6, "current along z": 0.86}}}, "Fermi_surface": {"r²SCAN": {"rho_lambda_1e-16_ohm_m2": {"along a": 179.0, "along b": 84.7, "along c": 119.0, "mean": 116.0}, "mean_speed_1e5_m_s": 2.99, "ballistic_conductance_1e15_S_m2": {"(001)": 0.0611, "(100)": 0.0442, "(010)": 0.0775, "(110)": 0.072, "(101)": 0.0573, "(011)": 0.075, "(111)": 0.0711}}, "PBEsol": {"rho_lambda_1e-16_ohm_m2": {"along a": 146.0, "along b": 78.5, "along c": 101.0, "mean": 102.0}, "mean_speed_1e5_m_s": 2.68, "ballistic_conductance_1e15_S_m2": {"(001)": 0.0716, "(100)": 0.0533, "(010)": 0.0857, "(110)": 0.0805, "(101)": 0.0681, "(011)": 0.0835, "(111)": 0.0797}}, "LAK": {"rho_lambda_1e-16_ohm_m2": {"along a": 199.0, "along b": 87.7, "along c": 137.0, "mean": 126.0}, "mean_speed_1e5_m_s": 3.2, "ballistic_conductance_1e15_S_m2": {"(001)": 0.0542, "(100)": 0.0401, "(010)": 0.0733, "(110)": 0.0678, "(101)": 0.0512, "(011)": 0.0707, "(111)": 0.0667}}, "HSE06": {"rho_lambda_1e-16_ohm_m2": {"along a": 251.0, "along b": 99.5, "along c": 193.0, "mean": 156.0}, "mean_speed_1e5_m_s": 4.34, "ballistic_conductance_1e15_S_m2": {"(001)": 0.0405, "(100)": 0.0312, "(010)": 0.0626, "(110)": 0.0576, "(101)": 0.0391, "(011)": 0.0594, "(111)": 0.0559}}, "r²SCAN with spin–orbit coupling": {"rho_lambda_1e-16_ohm_m2": {"along a": 179.0, "along b": 86.3, "along c": 126.0, "mean": 119.0}, "mean_speed_1e5_m_s": 2.86, "ballistic_conductance_1e15_S_m2": {"(001)": 0.0584, "(100)": 0.044, "(010)": 0.0757, "(110)": 0.0707, "(101)": 0.0554, "(011)": 0.0732, "(111)": 0.0695}}}, "at_0_K": {"Hall_coefficient_1e-10_m3_C": {"r²SCAN": {"equal_mean_free_paths": {"field along a": -218.0, "field along b": 51.9, "field along c": 127.0, "mean": -12.9}, "equal_relaxation_times": {"field along a": -186.0, "field along b": 44.7, "field along c": 120.0, "mean": -6.98}}, "PBEsol": {"equal_mean_free_paths": {"field along a": -213.0, "field along b": -57.4, "field along c": 62.2, "mean": -69.6}, "equal_relaxation_times": {"field along a": -165.0, "field along b": 37.0, "field along c": 108.0, "mean": -6.9}}, "LAK": {"equal_mean_free_paths": {"field along a": -233.0, "field along b": 56.4, "field along c": 128.0, "mean": -16.1}, "equal_relaxation_times": {"field along a": -199.0, "field along b": 48.9, "field along c": 114.0, "mean": -12.2}}, "HSE06": {"equal_mean_free_paths": {"field along a": -305.0, "field along b": 71.7, "field along c": 141.0, "mean": -30.9}, "equal_relaxation_times": {"field along a": -272.0, "field along b": 63.6, "field along c": 131.0, "mean": -25.7}}, "r²SCAN with spin–orbit coupling": {"equal_mean_free_paths": {"field along a": -219.0, "field along b": 61.6, "field along c": 126.0, "mean": -10.7}, "equal_relaxation_times": {"field along a": -178.0, "field along b": 49.0, "field along c": 125.0, "mean": -1.08}}}, "largest_change_of_a_component_with_finer_meshes_and_sheets_in_r²SCAN": {"equal_mean_free_paths": {"1e-10_m3_C": 0.17, "percent_of_the_largest_component": 0.1}, "equal_relaxation_times": {"1e-10_m3_C": 0.27, "percent_of_the_largest_component": 0.1}}}, "copper_calculated_likewise": {"Hall_coefficient_at_295_K_1e-10_m3_C": {"with_the_phonons'_scattering": {"r²SCAN": -0.399, "PBEsol": -0.389, "RPBE": -0.477}, "equal_mean_free_paths": {"r²SCAN": -0.357, "PBEsol": -0.358, "LAK": -0.35, "HSE06": -0.375}, "equal_relaxation_times": {"r²SCAN": -0.452, "PBEsol": -0.453, "LAK": -0.444, "HSE06": -0.472}}, "transverse_magnetoresistance_at_100_T_nm_percent": {"r²SCAN": 0.027, "PBEsol": 0.027, "LAK": 0.027, "HSE06": 0.028}}, "structure_in_r²SCAN": {"conventional_cell": {"lengths_A": [6.4896, 3.8487, 7.2688], "angles_deg": [90.0, 90.0, 90.0]}, "primitive_vectors_A": [[6.4896, 0.0, 0.0], [0.0, 3.8487, 0.0], [0.0, 0.0, 7.2688]], "fractional_sites": [["Hf", 0.0183, 0.25, 0.1902], ["Hf", 0.4817, 0.75, 0.6902], ["Hf", 0.9817, 0.75, 0.8098], ["Hf", 0.5183, 0.25, 0.3098], ["Ni", 0.1392, 0.25, 0.5624], ["Ni", 0.3608, 0.75, 0.0624], ["Ni", 0.8608, 0.75, 0.4376], ["Ni", 0.6392, 0.25, 0.9376], ["Ge", 0.2654, 0.25, 0.8852], ["Ge", 0.2346, 0.75, 0.3852], ["Ge", 0.7346, 0.75, 0.1148], ["Ge", 0.7654, 0.25, 0.6148]]}, "notes_on_the_results": {"doubts": ["In HSE06 its Fermi surface is small, so a slight shift of its bands or slight doping could change these values greatly.", "In r²SCAN its bands' parts of the mean Hall coefficient for equal paths nearly cancel, so unequal scattering could change even its sign.", "In r²SCAN its ρλ differs 2.1-fold between directions, so a polycrystal's Hall coefficient can lie far from this mean."]}, "run_times": ["r²SCAN relaxation of the crystal, with a search for lower electronic states, in our DFT code (12 atoms): 182 s on 32 vCPUs (AMD EPYC).", "r²SCAN Fermi sheets at 295 K, with their orbits in a magnetic field, in our DFT code (12 atoms): 246 s on 16 vCPUs (Intel Xeon).", "r²SCAN Fermi sheets at 0 K, with their orbits in a magnetic field, in our DFT code, 2 runs (12 atoms): 129 to 176 s each on 16 vCPUs (AMD EPYC 9755, Intel Xeon).", "PBEsol Fermi sheets at 295 K, with their orbits in a magnetic field, in our DFT code (12 atoms): 66 s on 16 vCPUs (AMD EPYC).", "PBEsol Fermi sheets at 0 K, with their orbits in a magnetic field, in our DFT code (12 atoms): 17 s on 16 vCPUs (AMD EPYC 9R45).", "LAK Fermi sheets at 295 K, with their orbits in a magnetic field, in our DFT code (12 atoms): 164 s on 16 vCPUs (Intel Xeon).", "LAK Fermi sheets at 0 K, with their orbits in a magnetic field, in our DFT code (12 atoms): 56 s on 16 vCPUs (Intel Xeon).", "HSE06 Fermi sheets at 295 K, with their orbits in a magnetic field, in our DFT code (12 atoms): 202 s on 16 vCPUs (AMD EPYC).", "HSE06 Fermi sheets at 0 K, with their orbits in a magnetic field, in our DFT code (12 atoms): 158 s on 16 vCPUs (Intel Xeon).", "r²SCAN with spin–orbit coupling Fermi sheets at 295 K, with their orbits in a magnetic field, in our DFT code (12 atoms): 446 s on 16 vCPUs (AMD EPYC).", "r²SCAN with spin–orbit coupling Fermi sheets at 0 K, with their orbits in a magnetic field, in our DFT code (12 atoms): 182 s on 16 vCPUs (AMD EPYC)."]}